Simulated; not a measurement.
{"formula": "RbNdTa2O7", "space_group": "P4/mmm", "property": "surface energy and band edges", "of": {"face": "(1 0 1)", "terminations": ["O, with Nd at 0.59 Å beneath it as cut", "O, with Ta at 0.58 Å beneath it as cut"]}, "method": {"name": "r²SCAN on a slab", "program": "our DFT code"}, "notes": ["The cut isn't flat, but goes round some atoms.", "The cut breaks 8.7 Nd–O (2.65 to 2.73 Å), 8.7 Rb–O (3.14 Å) and 4.4 Ta–O (1.98 Å) bonds per nm², for the two new faces together.", "The slab's two sides differ, so its energy and stress are their means, and any pair of numbers is in the order of the terminations.", "The slab is bare and stoichiometric. A learned potential (PET-OMat) chose its cut.", "The values leave out spin–orbit coupling.", "The remaining notes are on the crystal's structure and ground state.", "Nd is calculated as trivalent, with its 4f electrons held in the core, so their moment and levels are left out. Its PAW file is pslibrary's, regenerated with an added f projector that was set by agreement with VASP.", "The gap in r²SCAN is usually too narrow, but the 4f levels that are left out, above all Pr's and Tb's, can really lie inside a wide gap, and make the real one narrower still.", "The ground state's values with spin–orbit coupling are our DFT code's without it, plus the changes that VASP finds in r²SCAN, since our DFT code can't add it with our PAW files that hold 4f electrons in the core."], "caution": "Some of these results are doubtful; see the notes after them.", "values": {"mean_surface_energy_J_per_m2": null, "ionisation_energy_eV": null, "electron_affinity_eV": null}, "structure": {"cell": {"a": 3.864, "c": 11.187}, "sites": [["Rb", "1a", 0, 0, 0], ["Nd", "1b", 0, 0, 0.5], ["Ta", "2h", 0.5, 0.5, 0.2985], ["O", "1d", 0.5, 0.5, 0.5], ["O", "2h", 0.5, 0.5, 0.1388], ["O", "4i", 0, 0.5, 0.3381]], "relaxed_in": "r²SCAN", "starting_structure": "a calculated one from the Open Quantum Materials Database", "slab": {"atoms": 55, "thickness_A": 18.3, "surface_cell": {"a": 3.86, "b": 11.83, "gamma": 90.0}}}, "ground_state": {"method": "r²SCAN", "program": "our DFT code", "energy_above_hull_meV_per_atom": 42, "magnetic_order_without_4f_moments": "none"}, "notes_on_the_results": {"notes": ["As cut, the slab has an electric field inside, from a polar cut or from charge that passes between its sides, and it wasn't relaxed. Another termination of this face needn't have one. Such a field tilts a slab's levels, and makes its energy depend on its thickness. So its figures are unreliable, and none is given as a value."], "on_the_method": {"known_error": "None applies, since it gives no value."}}, "run_times": {"this_property": ["The learned potential PET-OMat, first guess at the structure, which DFT may not use (11 atoms): 11 s on 4 vCPUs (AMD EPYC).", "The learned potential PET-OMat, screening and relaxations of candidate slabs, 4 runs (at most 128 atoms): from 73 s (1 face) to 8.1 min (12 faces) on 16 vCPUs (AMD EPYC), summing to 19 min.", "Our DFT code, r²SCAN single point, 13 runs: from 18 s (88 atoms, 2 k-points, cell with vacuum) to 1.8 min (55 atoms, 70 k-points, cell with vacuum) on 16 vCPUs (AMD EPYC), summing to 8.7 min.", "Our DFT code, r²SCAN single point, 7 runs: from 10 s (11 atoms, 84 k-points) to 43 s (33 atoms, 12 k-points, cell with vacuum) on 4 vCPUs (AMD EPYC), summing to 2.2 min.", "Our DFT code, r²SCAN relaxation in a fixed cell, 8 runs (cell with vacuum): from 30 s (33 atoms, 10 k-points, 8 steps) to 2.5 min (132 atoms, 6 k-points, 9 steps) on 16 vCPUs, summing to 11 min.", "Our DFT code, r²SCAN single point with band energies, 4 runs (cell with vacuum): from 57 s (55 atoms, 12 k-points, bands at 21 k-points) to 2.2 min (110 atoms, 6 k-points, bands at 14 k-points) on 16 vCPUs (AMD EPYC), summing to 6.3 min.", "Our DFT code, r²SCAN single point with band energies (11 atoms, 50 k-points, bands at 1 k-point): 7 s on 4 vCPUs (AMD EPYC).", "Our DFT code, HSE06 single point with band energies (11 atoms, 50 k-points, bands at 3 k-points): 57 s on 16 vCPUs (AMD EPYC).", "Our DFT code, HSE06 single point (33 atoms, 8 k-points, cell with vacuum): 7.8 min on 16 vCPUs (AMD EPYC).", "Our DFT code, HSE06 single point (88 atoms, 2 k-points, cell with vacuum): 49 min on 32 vCPUs (AMD EPYC).", "Together these used 41 vCPU-hours.", "These runs were for 5 cuts of its faces together."]}}